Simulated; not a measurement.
{"formula": "Ba2HfTiO6", "space_group": "P4mm", "property": "infrared spectrum", "method": {"name": "r²SCAN, from the harmonic vibrations at Γ and the Born charges", "program": "dft", "known_error": "In our tests of r²SCAN on 200 measured infrared and Raman lines of 41 crystals, half of the frequencies were within 1.6% and nine in ten within 7%, soft ones worst, but no intensity was compared with a measurement."}, "notes": ["Only a few kinds of bond are examined in naming a mode's motion, so it may also stretch others.", "The lines are at their harmonic, transverse frequencies. Stability away from Γ wasn't calculated. Intensities are areas, averaged over directions and for a mole of the formula as it's written. A relative one has the largest as 100, and is null where symmetry forbids the line. Brackets give the direction of the field that is absorbed. Only the main shares of the kinetic energy are given.", "The values leave out spin–orbit coupling.", "The remaining notes are on the crystal's structure and ground state.", "The gap in r²SCAN is typically 20 to 30% too narrow, by our tests."], "values": {"infrared_active_lines": 14, "strongest_line_cm-1": 173, "its_intensity_km_per_mol": 7099, "total_intensity_km_per_mol": 13854, "highest_polar_longitudinal_frequency_cm-1": 761, "lines": [{"frequency_cm-1": 93, "symmetry": "B1", "relative_intensity": null, "raman_active": true, "kinetic_energy": "Ba 100%"}, {"frequency_cm-1": 97, "symmetry": "E (⊥ c)", "relative_intensity": 2, "raman_active": true, "kinetic_energy": "Ba 85%"}, {"frequency_cm-1": 128, "symmetry": "A1 (∥ c)", "relative_intensity": 2, "raman_active": true, "kinetic_energy": "Ba 50%, Hf 42%"}, {"frequency_cm-1": 141, "symmetry": "E (⊥ c)", "relative_intensity": 3, "raman_active": true, "kinetic_energy": "Ba 60%, Hf 20%"}, {"frequency_cm-1": 152, "symmetry": "A2", "relative_intensity": null, "raman_active": false, "kinetic_energy": "O 100%", "motion": "turns TiO₅ groups"}, {"frequency_cm-1": 161, "symmetry": "A1 (∥ c)", "relative_intensity": 10, "raman_active": true, "kinetic_energy": "O 43%, Ti 28%, Hf 25%", "motion": "shifts TiO₅ groups"}, {"frequency_cm-1": 173, "symmetry": "E (⊥ c)", "relative_intensity": 100, "raman_active": true, "kinetic_energy": "O 72%, Hf 23%"}, {"frequency_cm-1": 240, "symmetry": "E (⊥ c)", "relative_intensity": 2, "raman_active": true, "kinetic_energy": "O 66%, Ti 24%"}, {"frequency_cm-1": 253, "symmetry": "B2", "relative_intensity": null, "raman_active": true, "kinetic_energy": "O 100%", "motion": "bends TiO₅ groups"}, {"frequency_cm-1": 260, "symmetry": "E (⊥ c)", "relative_intensity": 0, "raman_active": true, "kinetic_energy": "O 99%"}, {"frequency_cm-1": 317, "symmetry": "E (⊥ c)", "relative_intensity": 0, "raman_active": true, "kinetic_energy": "O 95%"}, {"frequency_cm-1": 332, "symmetry": "A1 (∥ c)", "relative_intensity": 23, "raman_active": true, "kinetic_energy": "Ti 51%, O 47%", "motion": "bends TiO₅ groups"}, {"frequency_cm-1": 390, "symmetry": "E (⊥ c)", "relative_intensity": 13, "raman_active": true, "kinetic_energy": "Ti 49%, O 40%"}, {"frequency_cm-1": 452, "symmetry": "B1", "relative_intensity": null, "raman_active": true, "kinetic_energy": "O 100%", "motion": "bends TiO₅ groups"}, {"frequency_cm-1": 491, "symmetry": "E (⊥ c)", "relative_intensity": 20, "raman_active": true, "kinetic_energy": "O 99%", "motion": "bends TiO₅ groups"}, {"frequency_cm-1": 500, "symmetry": "B2", "relative_intensity": null, "raman_active": true, "kinetic_energy": "O 100%", "motion": "stretches Ti–O antisymmetrically"}, {"frequency_cm-1": 506, "symmetry": "A1 (∥ c)", "relative_intensity": 4, "raman_active": true, "kinetic_energy": "O 97%", "motion": "stretches Hf–O"}, {"frequency_cm-1": 572, "symmetry": "A1 (∥ c)", "relative_intensity": 17, "raman_active": true, "kinetic_energy": "O 90%", "motion": "stretches Ti–O antisymmetrically"}, {"frequency_cm-1": 761, "symmetry": "A1 (∥ c)", "relative_intensity": 0, "raman_active": true, "kinetic_energy": "O 100%", "motion": "stretches Ti–O symmetrically"}]}, "structure": {"cell": {"a": 5.75, "c": 4.173}, "sites": [["Ba", "2c", 0.5, 0, 0], ["Hf", "1a", 0, 0, 0.4912], ["Ti", "1b", 0.5, 0.5, 0.529], ["O", "1a", 0, 0, 0.9874], ["O", "1b", 0.5, 0.5, 0.9613], ["O", "4d", 0.257, 0.257, 0.4826]], "relaxed_in": "r²SCAN", "starting_structure": "a calculated one, made by putting other elements into a structure from the Materials Project or the Crystallography Open Database and relaxing it with the learned potential PET-OMat"}, "ground_state": {"method": "r²SCAN", "program": "dft", "energy_above_hull_meV_per_atom": 2, "magnetic_order": "none"}, "notes_on_the_results": {"notes": ["By symmetry, the optical modes are 2B1 + 2B2, seen in Raman spectra alone; 6A1 + 8E, seen in both Raman and infrared spectra; and A2, seen in neither.", "The Born charges, as means over directions and each element's atoms, are 2.75 for Ba, 6.13 for Hf, 5.65 for Ti and −2.88 for O. A line's dipole needn't follow from the mean Born charges, since their principal values run from −4.92 to −1.79 for O."]}, "run_times": {"this_property": ["r²SCAN DFPT Γ-point phonons, permittivity and Born charges with their ground state (10 atoms, 175 k-points, further k-points of its own for the field's response): 68 s on 4 vCPUs (AMD EPYC 9R45)."]}}